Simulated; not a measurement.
{"material": "amorphous Si₅₆Ge₂₄Na₁₅B₅ oxide", "family": "silicate glasses and oxynitrides", "design": {"base": "Si", "second": "Na", "second_percent": 15, "third": "B", "third_percent": 5, "fourth": "Ge", "fourth_percent": 24, "nitrogen": 0}, "nominal_atomic_percent": {"B": 1.82, "Ge": 8.73, "Na": 5.45, "O": 63.64, "Si": 20.36}, "method": "One cell of this glass, which learned potentials quenched from the melt and DFT then relaxed. One cell's values scatter about the glass's. Springs kept the hot anions from pairing. So fast a quench leaves more disorder than a real glass has, and the composition may really crystallise or unmix. VASP then calculated the cells in r²SCAN+rVV10 at one k-point, without spin. A cell counts as relaxed if no force is over 0.15 eV/Å. A learned potential proposes how the ions follow a strain or a field, and directions in which it slides are pinned. That can leave one cell's modulus a fifth too high. The moduli are Voigt's averages, an upper bound. Neighbours are counted within 1.32 times the cation's usual distance to its three nearest anions, and their means are over the cations. The mean bond length averages each kind of bond's median. The formation energy is from the elements' crystals and molecules, whose runs had their own cutoff and k-meshes, with no correction. The electrons' responses are plain r²SCAN's. The spectrum is of independent electrons on a finer mesh, with the empty bands raised by HSE06's shift. Tauc's line is fitted where α is 30,000 to 200,000 per cm, and no gap is given where it ends well below the cells' lowest transitions. The index is at 633 nm, from ε∞ in a finite field, with that spectrum's dispersion.", "check_against_measurements": {"summary": "Against measurements on dense films and bulk glasses of oxides and oxynitrides, this method's mean error, and its root-mean-square error in a change, were: density 1% low and 5% (45 cases); Young's modulus 18% low and 21% (29 cases); index 1% high and 3% (34 cases); dielectric constant κ 3% low and 37% (76 cases); Tauc gap 13% low and 23% (31 cases, and 1 with no value). Over amorphous materials of all sorts, they were 1% high and 2% for 50 bond lengths, and 1% high and 13% for 53 coordination numbers. No formation energy or thermal conductivity was compared.", "properties": {"density": {"bar": "met", "least_change_taken_as_resolved": "12%"}, "Young's modulus": {"bar": "missed, with an error in a change of 21% (23% among films), against a bar of 11% and 64% for predicting no change", "least_change_taken_as_resolved": "26%"}, "refractive index": {"bar": "missed, with an error in a change of 4.1% among films, against a bar of 3.5% and 19% for predicting no change", "least_change_taken_as_resolved": "7%"}, "dielectric constant κ": {"bar": "missed, with an error in a change of 37% (45% among films), against a bar of 15% and 90% for predicting no change", "least_change_taken_as_resolved": "57%"}, "Tauc gap": {"bar": "missed, with an error in a change of 23%, against a bar of 9% and 39% for predicting no change", "least_change_taken_as_resolved": "26%"}, "mean bond length": {"bar": "missed, with an error in a change of 2.7% among films, against a bar of 2% and 22% for predicting no change", "least_change_taken_as_resolved": "4%"}, "mean coordination number": {"bar": "missed, with an error in a change of 13% (15% among films), against a bar of 10% and 69% for predicting no change", "least_change_taken_as_resolved": "17%"}}}, "atoms_in_the_cell": {"B": 1, "Ge": 9, "Na": 5, "O": 62, "Si": 20}, "density_g_per_cm3": 2.477, "youngs_modulus_gpa": 51.952, "mean_coordination": 4.0, "mean_bond_length_angstrom": 1.767, "formation_energy_ev_per_atom": -2.541, "bulk_modulus_gpa": 30.211, "shear_modulus_gpa": 21.408, "failures": [], "structure_from_the_learned_potential": {"cubic_cell_side_angstrom": 11.606, "positions_angstrom": {"B": [[1.904, 3.9, 11.129]], "Ge": [[6.839, 2.282, 6.086], [4.665, 4.31, 7.214], [9.239, 3.897, 10.537], [7.566, 3.553, 3.361], [6.116, 10.883, 6.391], [2.913, 8.568, 7.968], [0.139, 5.829, 7.071], [3.245, 2.418, 9.145], [8.14, 6.256, 1.903]], "Na": [[1.315, 2.051, 1.836], [3.331, 2.147, 4.605], [10.823, 11.121, 0.866], [1.644, 5.76, 2.01], [1.105, 7.874, 4.053]], "O": [[7.126, 1.449, 9.153], [9.717, 8.668, 0.615], [1.493, 3.533, 5.235], [8.97, 7.88, 7.13], [11.019, 9.548, 7.342], [9.396, 2.769, 9.226], [1.878, 3.929, 0.826], [7.401, 10.088, 1.06], [9.955, 9.189, 5.011], [1.641, 5.043, 10.319], [5.092, 9.846, 5.438], [6.308, 0.733, 5.441], [3.849, 4.321, 5.675], [8.576, 2.166, 3.3], [2.661, 1.678, 7.652], [0.917, 11.464, 8.314], [9.672, 6.104, 1.114], [0.132, 2.02, 6.944], [5.676, 6.113, 10.06], [6.88, 1.135, 0.584], [7.935, 7.909, 2.451], [10.865, 1.231, 2.245], [1.843, 5.589, 6.827], [3.196, 10.175, 7.236], [0.305, 10.411, 3.757], [9.463, 10.144, 2.666], [10.939, 10.203, 9.883], [0.136, 7.548, 2.088], [10.77, 2.713, 4.506], [8.368, 2.079, 6.883], [2.628, 9.843, 4.501], [2.133, 2.669, 10.438], [9.382, 0.246, 8.485], [8.59, 3.121, 0.37], [3.771, 4.017, 8.671], [6.847, 5.913, 0.78], [11.364, 6.143, 8.715], [10.832, 4.451, 10.743], [5.694, 2.892, 7.248], [11.511, 6.995, 11.113], [2.195, 5.886, 4.135], [6.206, 11.017, 10.44], [3.178, 7.96, 6.286], [5.383, 5.877, 7.429], [6.713, 3.504, 4.876], [1.437, 8.829, 8.866], [9.866, 0.269, 4.551], [2.314, 0.657, 3.278], [10.887, 4.455, 6.447], [8.1, 5.162, 10.118], [6.548, 7.98, 8.303], [4.017, 7.713, 8.977], [5.483, 11.355, 7.933], [6.455, 3.247, 2.054], [6.183, 3.663, 11.137], [8.846, 11.349, 11.002], [7.534, 9.956, 6.74], [11.314, 7.233, 6.095], [8.475, 9.463, 9.178], [4.512, 1.372, 9.771], [8.131, 5.198, 3.284], [1.521, 0.227, 5.724]], "Si": [[5.792, 0.522, 9.307], [1.309, 0.919, 7.161], [7.306, 11.298, 11.602], [9.404, 10.696, 9.618], [3.546, 9.493, 5.766], [10.305, 10.423, 4.025], [5.407, 6.901, 8.682], [10.295, 8.454, 6.396], [0.001, 3.154, 5.782], [7.842, 8.799, 7.845], [8.601, 9.179, 1.698], [1.686, 11.192, 4.216], [2.349, 4.963, 5.372], [8.572, 1.652, 8.437], [0.166, 5.675, 10.222], [0.323, 9.999, 8.591], [6.681, 5.22, 10.93], [10.083, 1.589, 3.553], [10.745, 7.358, 0.902], [7.009, 2.745, 0.617]]}}, "structure_relaxed_by_dft": {"cubic_cell_side_angstrom": 11.608, "positions_angstrom": {"B": [[1.894, 3.914, 11.134]], "Ge": [[6.843, 2.278, 6.087], [4.664, 4.308, 7.212], [9.241, 3.903, 10.53], [7.569, 3.548, 3.363], [6.129, 10.875, 6.39], [2.908, 8.569, 7.964], [0.144, 5.829, 7.071], [3.248, 2.421, 9.151], [8.158, 6.253, 1.899]], "Na": [[1.274, 2.092, 1.863], [3.346, 2.139, 4.62], [10.867, 11.072, 0.884], [1.67, 5.818, 1.987], [1.094, 7.886, 4.064]], "O": [[7.133, 1.448, 9.142], [9.7, 8.673, 0.603], [1.488, 3.521, 5.25], [8.981, 7.871, 7.144], [11.022, 9.552, 7.341], [9.409, 2.764, 9.23], [1.857, 3.956, 0.829], [7.398, 10.098, 1.071], [9.955, 9.177, 5.016], [1.638, 5.048, 10.3], [5.103, 9.825, 5.448], [6.317, 0.724, 5.434], [3.848, 4.32, 5.666], [8.562, 2.145, 3.316], [2.657, 1.687, 7.653], [0.919, 11.462, 8.313], [9.696, 6.115, 1.114], [0.114, 2.018, 6.956], [5.674, 6.118, 10.059], [6.89, 1.144, 0.581], [7.939, 7.905, 2.457], [10.859, 1.2, 2.263], [1.85, 5.572, 6.838], [3.206, 10.178, 7.237], [0.3, 10.407, 3.782], [9.465, 10.137, 2.672], [10.945, 10.199, 9.891], [0.142, 7.612, 2.075], [10.76, 2.698, 4.515], [8.38, 2.078, 6.879], [2.634, 9.866, 4.504], [2.132, 2.673, 10.444], [9.39, 0.237, 8.489], [8.593, 3.144, 0.376], [3.771, 4.022, 8.674], [6.868, 5.919, 0.769], [11.36, 6.159, 8.712], [10.835, 4.464, 10.744], [5.681, 2.878, 7.244], [11.517, 7.011, 11.108], [2.165, 5.88, 4.135], [6.211, 11.021, 10.44], [3.155, 7.957, 6.277], [5.391, 5.874, 7.425], [6.719, 3.512, 4.882], [1.435, 8.831, 8.867], [9.851, 0.256, 4.571], [2.292, 0.671, 3.271], [10.883, 4.462, 6.44], [8.099, 5.164, 10.098], [6.549, 7.982, 8.3], [4.02, 7.715, 8.963], [5.487, 11.356, 7.928], [6.458, 3.253, 2.055], [6.185, 3.667, 11.132], [8.85, 11.352, 11.011], [7.553, 9.957, 6.751], [11.335, 7.239, 6.097], [8.481, 9.458, 9.192], [4.514, 1.37, 9.77], [8.165, 5.183, 3.274], [1.519, 0.238, 5.728]], "Si": [[5.798, 0.523, 9.303], [1.302, 0.925, 7.167], [7.306, 11.305, 11.606], [9.409, 10.695, 9.63], [3.549, 9.488, 5.763], [10.299, 10.416, 4.035], [5.41, 6.901, 8.678], [10.3, 8.449, 6.402], [11.596, 3.148, 5.788], [7.851, 8.794, 7.855], [8.594, 9.181, 1.702], [1.679, 11.202, 4.22], [2.342, 4.954, 5.372], [8.585, 1.647, 8.434], [0.164, 5.688, 10.219], [0.322, 10.0, 8.595], [6.684, 5.224, 10.92], [10.07, 1.569, 3.569], [10.75, 7.381, 0.894], [7.011, 2.754, 0.613]]}}, "run_times": ["melt and quench on the learned potential PET-MAD-S 1.6 (with VASP's single points, to correct its pressure), 6 runs (97 to 104 atoms): 7,620 to 10,595 s each on 4 vCPUs (AMD EPYC).", "r²SCAN+rVV10 relaxation in VASP, 6 runs (97 to 104 atoms): 597 to 5,063 s each on 16 vCPUs (AMD EPYC).", "r²SCAN response to a field in VASP, 4 runs (99 to 104 atoms): 1,673 to 2,521 s each on 16 vCPUs (AMD EPYC).", "r²SCAN response to a field in VASP (again, by damped steps, as the Born charges had missed their sum rule), 4 runs (99 to 104 atoms): 2,055 to 2,753 s each on 16 vCPUs (AMD EPYC).", "r²SCAN+rVV10 force constants in VASP, 4 runs (99 to 104 atoms): 987 to 1,375 s each on 16 vCPUs (AMD EPYC).", "r²SCAN+rVV10 elastic constants in VASP, 6 runs (97 to 104 atoms): 1,480 to 3,343 s each on 16 vCPUs (AMD EPYC).", "HSE06 levels in VASP, 4 runs (99 to 104 atoms): 143 to 246 s each on 16 vCPUs (AMD EPYC).", "r²SCAN optical spectrum in VASP, 4 runs (99 to 104 atoms): 625 to 1,127 s each on 16 vCPUs (AMD EPYC, Intel Xeon)."]}